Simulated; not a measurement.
{"series": "Loss of NH2 from B(NH2)Z2 as a radical, in the gas", "what_changes": "the ligand Z, which stays", "about": "These values are gathered from the members' own records, and the series may have further members that aren't given here. A pair of members is compared in the methods that have both. The methods disagree on it if two put it in opposite orders, each by more than any stated margin, and it's otherwise too close to tell if one is within that margin. Signs are counted likewise. A percentage is null where the mean size is within the margin. Agreement between methods doesn't show that they're right.", "quantities": [{"quantity": "the reaction's enthalpy at 298 K, in kJ/mol", "methods_and_checks": ["Single points, in Gaussian bases, on PBE0-D3(BJ) structures, with shared vibrational and spin–orbit terms. CCSD(T) is in a triple-zeta basis, with MP2's correction to quadruple zeta. A member may never have been made. The check that follows covers only the members that are marked as within it. On 36 measured main-group bond enthalpies (nearly all to H, halogens or alkyls, and none of them to Ga or In), ωB97M-V is off by a mean of 10 kJ/mol (3.1%), and passes the marks that were set beforehand."], "members": [{"member": "BH2(NH2) (Z = H)", "ωB97M-V": 600.1, "PBE0-D3(BJ)": 584.8, "r²SCAN-D4": 568.7, "ωB97M(2)": 598.0, "CCSD(T)": 585.8}, {"member": "BMe2(NH2) (Z = Me)", "ωB97M-V": 575.2, "PBE0-D3(BJ)": 555.4, "r²SCAN-D4": 538.1, "ωB97M(2)": 576.0, "CCSD(T)": 566.7}, {"member": "BCl2(NH2) (Z = Cl)", "ωB97M-V": 574.8, "PBE0-D3(BJ)": 553.6, "r²SCAN-D4": 534.8, "ωB97M(2)": 572.4, "CCSD(T)": 560.0}, {"member": "B(NH2)3 (Z = NH2, amido)", "ωB97M-V": 527.4, "PBE0-D3(BJ)": 504.5, "r²SCAN-D4": 487.5, "ωB97M(2)": 524.6, "CCSD(T)": 516.0}, {"member": "B(NH2)(NMe2)2 (Z = NMe2, dimethylamido)", "ωB97M-V": 523.5, "PBE0-D3(BJ)": 499.0, "r²SCAN-D4": 482.7, "ωB97M(2)": 518.9, "CCSD(T)": 509.2}], "agreement": {"margin": 4.0, "all methods": {"on_each_member's_sign": {"agree": 5, "disagree": 0}, "on_each_pair's_order": {"agree": 8, "disagree": 0, "too_close_to_tell": 2}}, "PBE0-D3(BJ) against ωB97M-V": {"on_each_member's_sign": {"agree": 5, "disagree": 0}, "on_each_pair's_order": {"agree": 8, "disagree": 0, "too_close_to_tell": 2}, "mean_difference": -20.7, "mean_absolute_difference_as_percent_of_the_mean_size": 3.7, "mean_absolute_difference_in_changes_between_members_as_percent_of_their_mean_size": 10.7}, "r²SCAN-D4 against ωB97M-V": {"on_each_member's_sign": {"agree": 5, "disagree": 0}, "on_each_pair's_order": {"agree": 8, "disagree": 0, "too_close_to_tell": 2}, "mean_difference": -37.8, "mean_absolute_difference_as_percent_of_the_mean_size": 6.8, "mean_absolute_difference_in_changes_between_members_as_percent_of_their_mean_size": 10.8}, "ωB97M(2) against ωB97M-V": {"on_each_member's_sign": {"agree": 5, "disagree": 0}, "on_each_pair's_order": {"agree": 8, "disagree": 0, "too_close_to_tell": 2}, "mean_difference": -2.22, "mean_absolute_difference_as_percent_of_the_mean_size": 0.5, "mean_absolute_difference_in_changes_between_members_as_percent_of_their_mean_size": 5.7}, "CCSD(T) against ωB97M-V": {"on_each_member's_sign": {"agree": 5, "disagree": 0}, "on_each_pair's_order": {"agree": 8, "disagree": 0, "too_close_to_tell": 2}, "mean_difference": -12.7, "mean_absolute_difference_as_percent_of_the_mean_size": 2.3, "mean_absolute_difference_in_changes_between_members_as_percent_of_their_mean_size": 7.7}}}, {"quantity": "the length of the bond that breaks, in Å", "methods_and_checks": ["Relaxed in PBE0-D3(BJ), in the DFT code. On 33 measured gas-phase bond lengths, PBE0-D3(BJ) is off by a mean of 0.009 Å (0.5%), and passes the marks that were set beforehand."], "members": [{"member": "BH2(NH2) (Z = H)", "PBE0-D3(BJ)": 1.385}, {"member": "BMe2(NH2) (Z = Me)", "PBE0-D3(BJ)": 1.399}, {"member": "BCl2(NH2) (Z = Cl)", "PBE0-D3(BJ)": 1.384}, {"member": "B(NH2)3 (Z = NH2, amido)", "PBE0-D3(BJ)": 1.426}, {"member": "B(NH2)(NMe2)2 (Z = NMe2, dimethylamido)", "PBE0-D3(BJ)": 1.427}]}]}